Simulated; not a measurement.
{"formula": "LaPtCuSi2", "space_group": "I-4m2", "property": "electric field gradients and quadrupole couplings", "method": {"name": "r²SCAN", "program": "dft", "known_error": "These runs use's own PAW data, which differ from the ground state's."}, "notes": ["The gradients are for atoms at rest. Vzz is the tensor's principal value of largest size. A coupling is the size of eQVzz/h, for the isotope's tabulated quadrupole moment Q (Stone, IAEA, INDC(NDS)-0833, 2021).", "Spin–orbit coupling is left out, which can move the gradients at and beside Pt. In our tests it moved some heavy elements' by next to nothing, and Bi's in Bi₂Se₃ by over half.", "We haven't compared a gradient at Pt with measurement, so the known error doesn't cover it."], "caution": "Some of these results are doubtful; see the notes after them.", "values": {"sites": {"La": {"Vzz_1e21_V_per_m2": -0.74, "asymmetry": 0.0, "isotope": "139La", "quadrupole_coupling_size_MHz": 3.69, "highest_NQR_line_MHz": 0.79}, "Pt": {"Vzz_1e21_V_per_m2": -5.74, "asymmetry": 0.0, "Vzz_axis": "along c"}, "Cu": {"Vzz_1e21_V_per_m2": null}, "Si": {"Vzz_1e21_V_per_m2": 1.87, "asymmetry": 0.18}}}, "structure": {"cell": {"a": 4.212, "c": 9.989}, "sites": [["La", "2a", 0, 0, 0], ["Pt", "2c", 0, 0.5, 0.25], ["Cu", "2d", 0, 0.5, 0.75], ["Si", "4e", 0, 0, 0.3769]], "relaxed_in": "r²SCAN", "starting_structure": "a calculated one from the Alexandria database"}, "ground_state": {"method": "r²SCAN", "program": "dft", "energy_above_hull_meV_per_atom": 34, "magnetic_order": "none"}, "notes_on_the_results": {"notes": ["In 10²¹ V/m², Vzz comes out as −0.07 (asymmetry 0.00) at Cu. That isn't given as a value, since it changes much with the k-points.", "By Löwdin's projections in the DFT code, Pt's d orbitals hold 9.00 electrons, and dxy + dx²−y² − (dxz + dyz)/2 − dz² is +0.04, with z along the axis of Vzz. These counts move charge from anions to cations, so they compare only between sites with like neighbours, and to about 0.03 electron. A positive imbalance makes Vzz more positive, but uneven p orbitals, which aren't counted, often outweigh it.", "The gradient at Pt is what is left of large parts that cancel.", "At La and Si, a coarser mesh of k-points may change the gradient by up to a quarter, or by 0.04 × 10²¹ V/m² where it is small."]}, "run_times": {"this_property": ["r²SCAN single point with electric field gradients (5 atoms, 4,500 k-points): 21 s on 4 vCPUs (AMD EPYC).", "r²SCAN single point with electric field gradients on a coarser k-mesh as a check (5 atoms, 2,025 k-points): 30 s on 4 vCPUs (Intel Xeon).", "r²SCAN single point (5 atoms, 972 k-points): 15 s on 4 vCPUs (AMD EPYC).", "Together these used 4.4 vCPU-minutes."]}}